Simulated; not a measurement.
{"formula": "Ca2ZrF8", "space_group": "I-42m", "property": "electronic permittivity and Born charges", "method": {"name": "HSE06 perturbation theory, with the ions held, on the structure from r²SCAN", "program": "dft", "known_error": "In our tests of HSE06 on 19 crystals without moments, the electronic permittivity was typically 2% from the measured one, and at worst 35% too low."}, "notes": ["The indices and the reflectance, at normal incidence, hold well below the gap and above the vibrations, and the polarisability is by Clausius and Mossotti's relation. A single permittivity is a mean over directions, and the single index and the reflectance follow from the mean electronic permittivity. The principal indices are listed lowest first, and the birefringence is their spread.", "Tensors have x along a and y in the plane of a and b, and a Born tensor is that of the atom at its site's listed position, with a row for each direction of the field. An element's sites are numbered in the structure's order.", "The structure's stability wasn't tested in HSE06.", "The remaining notes are on the crystal's structure and ground state.", "The gap of a halide in r²SCAN is typically 25 to 35% too narrow, by our tests."], "structure": {"cell": {"a": 5.2, "c": 11.217}, "sites": [["Ca", "4e", 0, 0, 0.3274], ["Zr", "2a", 0, 0, 0], ["F", "8i", 0.1792, 0.1792, 0.1633], ["F", "8i", 0.2393, 0.2393, 0.4442]], "relaxed_in": "r²SCAN", "starting_structure": "a calculated one, made by putting other elements into a structure from the Materials Project or the Crystallography Open Database and relaxing it with the learned potential PET-OMat"}, "values": {"electronic_permittivity": 2.19, "refractive_index": 1.48, "principal_refractive_indices": [1.477, 1.477, 1.487], "birefringence": 0.01, "reflectance_below_the_gap": 0.037, "electronic_polarisability_Å3_per_formula_unit": 10.3, "electronic_permittivity_tensor": [[2.18, 0, 0], [0, 2.18, 0], [0, 0, 2.21]], "born_charges_e": [{"site": "Ca", "mean": 2.46, "tensor": [[2.41, 0.06, 0], [0.06, 2.41, 0], [0, 0, 2.55]]}, {"site": "Zr", "mean": 4.6, "tensor": [[4.66, 0, 0], [0, 4.66, 0], [0, 0, 4.49]]}, {"site": "F1", "mean": -1.18, "tensor": [[-1.04, -0.34, -0.16], [-0.34, -1.04, -0.16], [-0.14, -0.14, -1.44]]}, {"site": "F2", "mean": -1.2, "tensor": [[-1.33, -0.65, -0.37], [-0.65, -1.33, -0.37], [-0.34, -0.34, -0.95]]}]}, "ground_state": {"method": "r²SCAN", "program": "dft", "energy_above_hull_meV_per_atom": 35, "magnetic_order": "none"}, "run_times": {"this_property": ["HSE06 single point (11 atoms, 16 k-points): 9 s on 16 vCPUs (AMD EPYC).", "HSE06 DFPT permittivity and Born charges with their ground state (11 atoms, 16 k-points, further k-points of its own for the field's response): 22 s on 16 vCPUs (AMD EPYC).", "Together these used 8.3 vCPU-minutes."]}}